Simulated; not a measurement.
{"formula": "La2RhSn3", "space_group": "Cm", "property": "Bader charges", "method": {"name": "r²SCAN, with Bader's analysis of the density", "program": "our DFT code", "known_error": "In our tests on over 100 crystals, our DFT code's and VASP's mean charges of an element differed by 0.01 e in the median, and by about 0.3 e at most, in perchlorates, where our DFT code's match a calculation with all the electrons."}, "notes": ["Sites are numbered by element in the order of the structure's list, and are given only where an element's atoms differ by 0.05 e or more.", "A Bader charge is not an oxidation state: in a salt it's usually smaller, and in an alloy it also counts how the atoms share the space.", "Our own script averages the atoms' charges, and gives any maximum of the density on a bond between two like atoms of a non-metal or metalloid to those atoms.", "Electrons between the atoms, as in an electride, count as an atom's unless the density has a maximum there.", "The values leave out spin–orbit coupling."], "caution": "The crystal's structure or ground state is in some doubt; see the notes after the results.", "values": {"mean_charges_e": {"La": 1.38, "Rh": -1.21, "Sn": -0.52}, "charges_of_unlike_sites_e": {"Sn1": -0.59, "Sn2": -0.63, "Sn3": -0.33}, "mean_basin_volumes_Å3": {"La": 24.3, "Rh": 24.8, "Sn": 28.6}}, "structure": {"cell": {"a": 11.54, "b": 4.762, "c": 7.639, "beta": 130.66}, "sites": [["La", "2a", 0, 0, 0], ["La", "2a", 0.1222, 0, 0.596], ["Rh", "2a", 0.3756, 0, 0.5599], ["Sn", "2a", 0.3782, 0, 0.2052], ["Sn", "2a", 0.6686, 0, 0.929], ["Sn", "2a", 0.7504, 0, 0.417]], "relaxed_in": "r²SCAN", "starting_structure": "a calculated one from the Alexandria database"}, "ground_state": {"method": "r²SCAN", "program": "our DFT code", "energy_above_hull_meV_per_atom": 85, "magnetic_order": "none"}, "notes_on_the_results": {"notes": ["The remaining notes are on the crystal's structure and ground state.", "Another structure of this formula, one built by analogy with a form of La₂RhSi₃, in space group P6_3/mmc, lies 39 meV per atom below the crystal."]}, "run_times": {"this_property": ["Our DFT code, r²SCAN single point with Bader charges (6 atoms, 576 k-points): 53 s on 4 vCPUs (AMD EPYC)."]}}